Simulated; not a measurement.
{"formula": "FeNiGe", "space_group": "P2_1/m", "property": "orbital make-up of the electronic states", "method": {"name": "r²SCAN, with Löwdin's projections of the states", "program": "our DFT code", "known_error": "In our tests on 61 crystals, our DFT code and VASP agreed within 0.05 eV on a centre and 1 point on a share nine times in ten, but another choice of orbitals often changes a share by 10 to 60% of itself, and typically moves a centre by 0.1 eV, or by 0.3 for an early metal's d and 0.7 for a metal's p."}, "notes": ["Our DFT code projects the states on free atoms' orbitals, made orthogonal by Löwdin's method, and our own script averages over energy, so counts and shares are approximate.", "A shell's centre is the mean energy of the middle 80% of its filled states, over all its element's atoms, and its marks are the means around their 10% and 90% points. Its count includes its share of the bonds, so a formally empty shell has one too.", "Energies are from the Fermi level, and states are counted down to −12 eV, or −17 for Ge 4s and Ge 4p. A shell may have gaps between its marks, so its centre is a mean and needn't be a level. Weight in a distant band can pull a mark far out, and the centre too.", "Densities of states are of both spins, and are converged to about 5%, except beside narrow peaks and in dips. Those at the Fermi level are averaged over about 0.1 eV, so beside a steep edge they take in its tail.", "The rest of the states lies in shells that aren't named, such as most elements' outer s, or in no orbital, as between the atoms. Most metals' empty p shells aren't projected on, so their neighbours' counts and shares take in part of that weight.", "The remaining notes are on the crystal's structure and ground state.", "r²SCAN puts the magnetic metals Cr, Fe and Co too low in energy beside many of their compounds, so one that has been made can seem unstable, most of all where that element is among its competing phases.", "r²SCAN can give a metal moments that are too large, or that the real one lacks, and can choose the wrong order."], "caution": "The crystal's structure or ground state is in some doubt; see the notes after the results.", "structure": {"cell": {"a": 3.818, "b": 3.177, "c": 6.152, "beta": 99.67}, "sites": [["Fe", "2e", 0.2517, 0.25, 0.0071], ["Ni", "2e", 0.6666, 0.25, 0.661], ["Ge", "2e", 0.8295, 0.25, 0.3064]], "relaxed_in": "r²SCAN", "starting_structure": "a calculated one from the Alexandria database"}, "values": {"filled_shells": {"Fe 3d": {"electrons_per_atom": 6.8, "centre_eV": -2.95, "lower_mark_eV": -5.0, "upper_mark_eV": -1.0}, "Ni 3d": {"electrons_per_atom": 8.9, "centre_eV": -2.28, "lower_mark_eV": -4.1, "upper_mark_eV": -1.1}, "Ge 4s": {"electrons_per_atom": 1.5, "centre_eV": -9.61, "lower_mark_eV": -12.0, "upper_mark_eV": -3.8}, "Ge 4p": {"electrons_per_atom": 3.1, "centre_eV": -4.53, "lower_mark_eV": -7.9, "upper_mark_eV": -1.4}}, "states_at_the_fermi_level_per_eV_per_atom": 0.41, "mean_states_per_eV_per_atom_in_ranges_from_the_fermi_level": {"−1.5 to 0 eV": 0.81, "−0.3 to 0 eV": 0.38, "0 to 0.3 eV": 0.44, "0 to 1.5 eV": 0.55}, "shares_at_the_fermi_level_percent": {"Fe 3d": 43, "Ni 3d": 31, "Ge 4p": 16, "Ge 4s": 3, "the rest": 7}, "states_at_the_fermi_level_per_eV_per_atom_of_its_element": {"Fe 3d": 0.53, "Ni 3d": 0.38, "Ge 4s": 0.033, "Ge 4p": 0.2}}, "ground_state": {"method": "r²SCAN", "program": "our DFT code", "energy_above_hull_meV_per_atom": 65, "magnetic_order": "ferromagnetic"}, "notes_on_the_results": {"notes": ["Within 1.5 eV of the Fermi level the density of states, per eV and atom and averaged over about 0.1 eV, is highest (1.70) at the lower end of that range. Within 1.5 eV of the Fermi level it is lowest (0.38) at −0.10 eV.", "The remaining notes are on the crystal's structure and ground state.", "Another structure of this formula, one from the Materials Project in space group P6_3/mmc, lies 13 meV per atom below the crystal."]}, "run_times": {"this_property": ["Our DFT code, r²SCAN single point with density of states (6 atoms, 660 k-points, 4,158-point k-mesh for the density of states, spin-polarised): 45 s on 16 vCPUs (Intel Xeon)."]}}